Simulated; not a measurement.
{"formula": "Mo2N", "space_group": "Pmm2", "property": "plasma frequency and Fermi velocity", "method": {"name": "r²SCAN", "program": "The DFT code and BoltzTraP2 26.3.1", "known_error": "In our tests on 28 metals, its plasma frequencies missed the measured ones by 13% in the median and were mostly too high, most of all in the magnets Fe and FeSn, at 1.7 and 2.6 times the measured."}, "notes": ["BoltzTraP2 interpolated the bands from 816 irreducible k-points. The sums over the Fermi surface are at 300 K, without spin–orbit coupling. The plasma frequency is Drude's, unscreened. All electrons are taken to have one mean free path λ, which isn't calculated. Correlations that make electrons heavier are left out."], "caution": "The crystal's structure or ground state is in some doubt; see the notes after the results.", "values": {"plasma_frequency_eV": 2.62, "rms_fermi_velocity_1e5_m_per_s": 2.7, "resistivity_times_mean_free_path_1e-16_ohm_m2": 20.9, "lowest_plasma_frequency_eV": 1.94, "highest_plasma_frequency_eV": 3.23, "resistivity_times_mean_free_path_along_best_axis_1e-16_ohm_m2": 13.9, "resistivity_times_mean_free_path_along_worst_axis_1e-16_ohm_m2": 34.1}, "structure": {"cell": {"a": 5.78, "b": 8.379, "c": 5.933}, "sites": [["Mo", "2e", 0.2501, 0, 0], ["Mo", "2e", 0.2824, 0, 0.4957], ["Mo", "2f", 0.2478, 0.5, 0.5422], ["Mo", "2f", 0.2504, 0.5, 0.9948], ["Mo", "2g", 0, 0.2512, 0.2156], ["Mo", "2g", 0, 0.2557, 0.7661], ["Mo", "2h", 0.5, 0.2428, 0.2228], ["Mo", "2h", 0.5, 0.2485, 0.7617], ["N", "1a", 0, 0, 0.2529], ["N", "1a", 0, 0, 0.743], ["N", "1b", 0, 0.5, 0.2541], ["N", "1d", 0.5, 0.5, 0.2581], ["N", "4i", 0.2519, 0.2518, 0.4967]], "relaxed_in": "r²SCAN", "starting_structure": "a calculated one from the Open Quantum Materials Database"}, "ground_state": {"method": "r²SCAN", "program": "dft", "energy_above_hull_meV_per_atom": 38, "magnetic_order": "none"}, "notes_on_the_results": {"notes": ["The plasma frequency is 3.23 eV along a, 2.54 along c and 1.94 along b, with a root mean square of 2.62. On their own k-mesh, these sums have 0.43 states per eV and atom at the Fermi level.", "The resistivity times λ is 13.9 × 10⁻¹⁶ Ω m² along a, 23.4 along c and 34.1 along b, with a harmonic mean of 20.9.", "The remaining notes are on the crystal's structure and ground state.", "Another structure of this formula, one built by analogy with a form of Tc₂N, in space group P6_3/mmc, lies 19 meV per atom below the crystal."]}, "run_times": {"this_property": ["r²SCAN single point with band energies, 7 runs (24 atoms, 150 k-points): from 37 s (bands at 60 k-points) to 3.3 min (bands at 816 k-points) on 16 vCPUs, summing to 11 min.", "BoltzTraP2, band interpolation and Boltzmann transport, 4 runs (24 atoms, 11 bands): from 3 s (60 irreducible k-points) to 7 s (816 irreducible k-points) on 4 vCPUs (AMD EPYC), summing to 17 s.", "Together these used 3.0 vCPU-hours."]}}